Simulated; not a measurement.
{"film": "amorphous In–Ga–Zn oxide (In:Ga:Zn = 1:3:2)", "defect": "one H in an oxygen vacancy", "method": "Plane-wave PAW DFT in VASP 6.6.1, with the potentials In_d, Ga_d_GW, Zn, O and H, at 450 eV, in a periodic amorphous cell of about 72 metal atoms, made self-consistent at the one k-point (¼, ¼, ¼). Each run begins with a rough one in PBEsol, which in a charged cell gives a BRMIX warning, as it starts from neutral atoms. Every run is a single point at a structure that r²SCAN relaxed in our DFT code, in a cell that a learned potential had quenched. A defect's structure is a minimum from a search about one site. It needn't be the lowest there, nor its charge the stable one. The cell has one defect for about 100 O, and a uniform background cancels any charge. Its O are matched to the perfect film's by the least movement, which also names any vacant site, and a distance from the defect is from the nearest of that site and its H. r²SCAN and LAK are meta-GGAs, and HSE06 is a screened hybrid. A shift is a core electron's binding energy, as XPS sees it, less its element's mean in the perfect cell. An initial-state shift has no hole, and is that of the depth of r²SCAN's 1s level, for the metals too. A shift with the hole comes from the cost in total energy of taking an electron from one atom's O 1s, In 3d, Ga 2p or Zn 2p shell and out of the cell, while the valence electrons relax, without spin, and the atoms and the other core electrons are held. That cost less the 1s level's depth is set against its mean over eight O, or two atoms of that metal, drawn at random from the perfect cell, and the difference is added to the initial-state shift. A defect's cell is aligned with the perfect one on the levels of the half of the atoms that lie furthest from the defect. The atoms described are any hydroxyl's O, the nearest metal to any H on metal and, where electrons are trapped, the nearby metal or pair of metals whose spheres gain most s electrons in r²SCAN. Beside an H, those must also match the metals that hold the electrons in our DFT code. If that leaves no O or no metal, the most changed one is added, which is that within 4 Å whose 1s level the defect moves most, up or down. In, Ga and Zn count as bonded to O within 2.65, 2.35 and 2.5 Å, and to H within 2.45, 2.2 and 2.25, and H to O within 1.3.", "film's_making": "The film is modelled by 8 cubic, periodic and stoichiometric cells of 168 atoms, with no surface and no hydrogen of their own. A learned potential cooled each from a melt, at 10 K/ps from 1,900 to 700 K, at no pressure. r²SCAN relaxed the cells to zero pressure, though a cube keeps a shear stress of about 1 GPa, and aged them: it put a vacancy (neutral, and +2) or a proton at each O, or a hydride beside each metal atom, relaxed, undid that and relaxed again, and kept any form that was over 0.04 eV lower with no O–O or metal–metal bond. A wider search can still find lower ones. A sputtered or ALD film isn't made so, and its structure may differ.", "known_errors": "An initial-state shift can have the wrong sign beside a defect: in our first 450 or so defects, r²SCAN's hole added 0.4 to 1.0 eV at a hydroxyl, and took 0.3 to 1.0 eV from a metal with trapped electrons, 0.2 ± 0.1 from a hydride's metal and 0.1 ± 0.2 from an O beside a vacancy. Beside a charged defect that was alone, with no free carriers, the shifts would be roughly 0.2 eV higher for each positive charge and lower for each negative one, which can be 100% of them, and that isn't added. The few drawn atoms leave the zero of the shifts with a hole unsure by about 0.04 eV, or 8% of a shift of 0.5 eV. In five defects' cells, a cutoff of 600 eV or four k-points moved r²SCAN's shifts by at most 0.01 eV, or 2% of their mean size. Between gases, such shifts were within about 5% of those of PySCF with all electrons, though each metal had only two or three gases. No larger cell was tried, and no second code has repeated a film.", "lab_check": "Against hydroxyls' measured O 1s shifts in eight crystalline hydroxides and oxyhydroxides, r²SCAN's were 14% (0.16 eV) off on average, mostly too small, which passes our bar of 25%. LAK's and HSE06's were 12% off. In amorphous InGaZnO₄, ZnGa₂O₄ and ZnAl₂O₄, seven separations of O 1s from a metal's line, less the same in that metal's own oxide, were 92% (0.23 eV) off in r²SCAN, which misses that bar, though the sources themselves scatter by 0.1 to 0.3 eV. The shifts of metal–metal bonds in GaSe and InSe had the right sign and were 33% too small, but are too few for a test. No shift at a vacancy or a hydride was checked.", "series": "XPS shifts: single H atoms in oxygen vacancies in amorphous In–Ga–Zn oxide (In:Ga:Zn = 1:3:2)", "cell": {"name": "cell 7, site 104", "atoms_with_no_defect": "In12 Ga36 Zn24 O96", "side_Å": 12.93, "film's_density_g/cm³": 5.48}, "charge": "−1", "hydrogen_is": "H on metal", "metals_about_the_vacant_site_in_the_perfect_film": "Ga2Zn", "atoms_within_4_Å_of_the_defect_or_described_below,_by_their_numbers_in_this_cell,_xyz_in_Å": "the vacant site: 0.42 1.04 -1.36; H 167: 0.00 0.00 0.00; Ga 32: 1.60 0.31 -0.85; Zn 56: -1.51 0.53 -0.27; Ga 37: 1.29 1.86 -2.63; O 72: 1.74 -1.59 -0.78; O 91: 2.33 1.14 0.63; O 103: -1.52 1.95 1.21; O 116: -2.50 -1.13 -0.16; O 76: -0.05 2.96 -3.38; O 161: -2.36 1.59 -1.65; Zn 65: 1.29 -2.45 0.93; Ga 46: -1.54 -2.57 -0.57; Ga 13: -1.73 3.05 -2.55; O 121: 2.76 3.00 -2.21; O 166: 1.86 1.04 -4.23; O 137: 3.60 0.34 -1.71; Ga 42: -0.74 3.51 0.56; O 156: -0.50 -3.17 0.90; O 85: -0.43 -0.23 3.39; O 96: -0.72 -2.53 -2.23; Ga 26: -1.36 1.27 2.95; O 108: 1.05 3.80 0.75; Ga 43: 1.08 -2.60 -2.17; O 128: -1.33 4.18 -1.10; In 11: 2.96 0.10 2.22; Zn 66: 2.81 3.07 0.67; Zn 53: 3.13 -0.21 -3.62; O 153: 2.16 -1.77 2.54", "about_this_form": ["A wider search in r²SCAN has since found a lower form at this site and charge.", "Its H is bonded as at charge +1, and metals nearby trap the two further electrons. Except in Ga-rich films with no In, such forms nearly always lie over their site's form at +1 in HSE06, even with the Fermi level at the conduction edge."], "atoms": [{"line": "O 1s of atom 116", "is": "the most changed O within 4 Å", "neighbours_(and_how_many_O_each_metal_has)": "Ga at 1.78 Å (4 O), Zn at 1.91 Å (5 O), Zn at 1.93 Å (3 O)", "from_the_defect_Å": 2.75, "in_the_perfect_film": "Ga at 1.79 Å (4 O), Zn at 1.91 Å (4 O), Zn at 1.97 Å (5 O)", "moved_from_there_Å": 0.35, "initial-state_shift_in_r²SCAN_eV": -0.51, "of_which_the_change_from_the_perfect_film_eV": -0.28, "shift_with_the_hole_eV": {"r²SCAN": -0.47, "LAK": -0.49, "HSE06": -0.51}}, {"line": "Zn 2p of atom 56", "is": "the nearest metal to an H on metal", "neighbours": "O at 1.93, 1.94 and 2.05 Å; H at 1.62 Å; nearest metal Ga at 3.11 Å", "from_the_defect_Å": 1.62, "in_the_perfect_film": "O at 1.91, 1.97, 1.99 and 2.03 Å; nearest metal Ga at 3.10 Å", "moved_from_there_Å": 0.42, "initial-state_shift_in_r²SCAN_eV": 0.09, "of_which_the_change_from_the_perfect_film_eV": 0.19, "shift_with_the_hole_eV": {"r²SCAN": -0.26, "LAK": -0.27, "HSE06": -0.28}}, {"line": "Ga 2p of atom 37", "is": "a metal with a share of the trapped electrons", "neighbours": "O at 1.89, 1.89 and 1.91 Å; nearest metal Ga at 2.38 Å", "from_the_defect_Å": 1.74, "in_the_perfect_film": "O at 1.84, 1.84, 1.84 and 1.85 Å; nearest metal Ga at 2.85 Å", "moved_from_there_Å": 0.21, "s_electrons_gained_in_r²SCAN": 0.12, "initial-state_shift_in_r²SCAN_eV": -0.07, "of_which_the_change_from_the_perfect_film_eV": -0.1, "shift_with_the_hole_eV": {"r²SCAN": -0.45, "LAK": -0.45, "HSE06": -0.49}}, {"line": "Ga 2p of atom 32", "is": "a metal with a share of the trapped electrons", "neighbours": "O at 1.84, 1.90 and 2.18 Å; H at 1.84 Å; nearest metal Ga at 2.38 Å", "from_the_defect_Å": 1.49, "in_the_perfect_film": "O at 1.80, 1.83, 1.84 and 1.85 Å; nearest metal Ga at 2.85 Å", "moved_from_there_Å": 0.35, "s_electrons_gained_in_r²SCAN": 0.06, "initial-state_shift_in_r²SCAN_eV": -0.04, "of_which_the_change_from_the_perfect_film_eV": 0.14, "shift_with_the_hole_eV": {"r²SCAN": -0.56, "LAK": -0.58, "HSE06": -0.59}}], "other_atoms_within_4_Å": {"columns": "the atom (and its neighbours), its distance from the defect in Å, its initial-state shift in r²SCAN, and the change in that from the perfect film, in eV", "rows": ["O 72 (Ga2Zn) 2.48 0.18 -0.27", "O 91 (InGaZn) 2.67 -0.29 -0.24", "O 103 (Ga2Zn) 2.75 0.35 0.08", "O 76 (Ga3) 2.83 0.51 -0.04", "O 161 (InGaZn) 2.84 -0.31 -0.26", "Zn 65 (4 O) 2.92 0.30 0.07", "Ga 46 (4 O) 3.05 -0.41 -0.07", "Ga 13 (4 O) 3.17 -0.22 -0.16", "O 121 (Ga3) 3.17 -0.12 -0.09", "O 166 (Ga2Zn) 3.21 -0.08 -0.15", "O 137 (InGa2Zn, was Ga2Zn) 3.28 -0.43 -0.27", "Ga 42 (4 O) 3.33 -0.19 0.07", "O 156 (Ga2Zn) 3.33 0.47 0.04", "O 85 (InGaZn) 3.42 0.04 0.02", "O 96 (Ga2Zn) 3.45 -0.24 0.04", "Ga 26 (4 O) 3.49 0.14 0.01", "O 108 (InGaZn) 3.53 -0.77 0.05", "Ga 43 (4 O) 3.56 0.08 -0.08", "O 128 (Ga3) 3.60 0.40 -0.06", "In 11 (4 O) 3.70 0.04 0.07", "Zn 66 (4 O) 3.73 -0.38 0.06", "Zn 53 (4 O) 3.74 0.44 0.10", "O 153 (InZn3, was InZn2) 3.78 0.26 0.17"]}, "initial-state_shifts_in_r²SCAN_of_the_cell's_95_O": {"mean_change_from_the_perfect_film_of_the_15_within_4_Å_eV": -0.08, "greatest_eV": {"here": 0.78, "at_the_same_sites_in_the_perfect_film": 0.91}, "number_over_+0.8_eV": {"here": 0, "at_the_same_sites_in_the_perfect_film": 1}}, "rough_addition_to_the_shifts_beside_the_defect_if_it_were_alone,_with_no_background_or_free_carriers,_as_a_point_charge_in_the_film's_calculated_static_permittivity_eV": -0.23, "mean_seconds_for_one_hole_on_16_vCPUs,_with_the_last_two_starting_from_r²SCAN's_orbitals": {"the start in PBEsol": 262, "r²SCAN": 474, "LAK": 427, "HSE06": 2726}, "run_times": ["r²SCAN ground state, with core levels and field gradients, in VASP, 2 runs (168 atoms): 741 to 778 s each on 16 vCPUs (AMD EPYC, Intel Xeon).", "single points with a core hole in r²SCAN, then LAK, then HSE06, in VASP, 4 runs (168 atoms): 3,281 to 4,858 s each on 16 vCPUs (Intel Xeon).", "LAK ground state, with core levels and field gradients, in VASP (168 atoms): 673 s on 16 vCPUs (AMD EPYC).", "HSE06 ground state, with core levels and field gradients, in VASP (168 atoms): 3,037 s on 16 vCPUs (Intel Xeon)."]}